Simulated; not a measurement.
{"formula": "BaIrZn2Ga", "space_group": "P4/mmm", "property": "Bader charges", "method": {"name": "r²SCAN, with Bader's analysis of the density", "program": "our DFT code", "known_error": "In our tests on over 100 crystals, our DFT code's and VASP's mean charges of an element differed by 0.01 e in the median, and by about 0.3 e at most, in perchlorates, where our DFT code's match a calculation with all the electrons."}, "notes": ["A Bader charge is not an oxidation state: in a salt it's usually smaller, and in an alloy it also counts how the atoms share the space.", "Our own script averages the atoms' charges, and gives any maximum of the density on a bond between two like atoms of a non-metal or metalloid to those atoms.", "Electrons between the atoms, as in an electride, count as an atom's unless the density has a maximum there.", "The values leave out spin–orbit coupling."], "structure": {"cell": {"a": 4.909, "c": 4.767}, "sites": [["Ba", "1a", 0, 0, 0], ["Ir", "1d", 0.5, 0.5, 0.5], ["Zn", "2e", 0, 0.5, 0.5], ["Ga", "1c", 0.5, 0.5, 0]], "relaxed_in": "r²SCAN", "starting_structure": "a calculated one from the Open Quantum Materials Database"}, "values": {"mean_charges_e": {"Ba": 1.26, "Ir": -1.48, "Zn": 0.06, "Ga": 0.11}, "mean_basin_volumes_Å3": {"Ba": 27.7, "Ir": 26.5, "Zn": 19.8, "Ga": 21.1}}, "ground_state": {"method": "r²SCAN", "program": "our DFT code", "energy_above_hull_meV_per_atom": 0, "magnetic_order": "none"}, "run_times": {"this_property": ["Our DFT code, r²SCAN single point with Bader charges (5 atoms, 700 k-points): 15 s on 4 vCPUs (AMD EPYC)."]}}